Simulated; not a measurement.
{"formula": "Bi2HgPdO6", "space_group": "R3", "property": "Bader charges", "method": {"name": "r²SCAN, with Bader's analysis of the density", "program": "our DFT code", "known_error": "In our tests on over 100 crystals, our DFT code's and VASP's mean charges of an element differed by 0.01 e in the median, and by about 0.3 e at most, in perchlorates, where our DFT code's match a calculation with all the electrons."}, "notes": ["A Bader charge is not an oxidation state: in a salt it's usually smaller, and in an alloy it also counts how the atoms share the space.", "Our own script averages the atoms' charges, and gives any maximum of the density on a bond between two like atoms of a non-metal or metalloid to those atoms.", "The values leave out spin–orbit coupling."], "caution": "The crystal's structure or ground state is in some doubt; see the notes after the results.", "structure": {"cell": {"a": 5.872, "c": 14.236}, "sites": [["Bi", "3a", 0, 0, 0], ["Bi", "3a", 0, 0, 0.4842], ["Hg", "3a", 0, 0, 0.2327], ["Pd", "3a", 0, 0, 0.6989], ["O", "9b", -0.0016, 0.4023, 0.4361], ["O", "9b", 0.0887, 0.6902, 0.274]], "relaxed_in": "r²SCAN", "starting_structure": "a calculated one from the Alexandria database"}, "values": {"mean_charges_e": {"Bi": 1.94, "Hg": 1.04, "Pd": 1.45, "O": -1.06}, "mean_basin_volumes_Å3": {"Bi": 18.5, "Hg": 17.9, "Pd": 11.5, "O": 12.5}}, "ground_state": {"method": "r²SCAN", "program": "our DFT code", "energy_above_hull_meV_per_atom": 83, "magnetic_order": "none"}, "notes_on_the_results": {"notes": ["The remaining notes are on the crystal's structure and ground state.", "In our tests on compounds of Rh, Ir, Pd, Pt or Au with oxygen or a halogen, so narrow a gap in r²SCAN was typically 45 to 65% narrower than HSE06's, which may itself be too wide."]}, "run_times": {"this_property": ["Our DFT code, r²SCAN single point with Bader charges (10 atoms, 7×7×7 k-mesh): 30 s on 4 vCPUs (Intel Xeon)."]}}